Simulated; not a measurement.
{"formula": "Ca2Pd3Sn4", "space_group": "Cmce", "property": "electric field gradients and quadrupole couplings", "method": {"name": "r²SCAN", "program": "our DFT code", "known_error": "In our tests on 74 crystals, 83 quadrupole couplings of various elements lay typically 10% from the measured ones, and within 25% four times in five, though small ones can be far off."}, "notes": ["The gradients are for atoms at rest. Vzz is the tensor's principal value of largest size. A coupling is the size of eQVzz/h, for the isotope's tabulated quadrupole moment Q (Stone, IAEA, INDC(NDS)-0833, 2021). A site's number counts its element's sites in the structure's order.", "Spin–orbit coupling is left out, which can move the gradients at and beside Sn. In our tests it moved some heavy elements' by next to nothing, and Bi's in Bi₂Se₃ by over half."], "caution": "Some of these results are doubtful; see the notes after them.", "values": {"sites": {"Ca": {"Vzz_1e21_V_per_m2": -1.67, "asymmetry": 0.46, "Vzz_axis": "at 32° to its shortest bond (to Pd)", "isotope": "43Ca", "quadrupole_coupling_size_MHz": 1.65, "highest_NQR_line_MHz": 0.346}, "Pd1": {"Vzz_1e21_V_per_m2": 1.88, "asymmetry": 0.56, "isotope": "105Pd", "quadrupole_coupling_size_MHz": 29.9, "highest_NQR_line_MHz": 8.52}, "Pd2": {"Vzz_1e21_V_per_m2": 2.07, "asymmetry": 0.83, "isotope": "105Pd", "quadrupole_coupling_size_MHz": 33.1, "highest_NQR_line_MHz": 9.0}, "Sn1": {"Vzz_1e21_V_per_m2": 11.7, "asymmetry": 0.32}, "Sn2": {"Vzz_1e21_V_per_m2": -9.92, "asymmetry": 0.6}}}, "structure": {"cell": {"a": 6.157, "b": 15.956, "c": 8.024}, "sites": [["Ca", "8f", 0, 0.1095, 0.4018], ["Pd", "4a", 0, 0, 0], ["Pd", "8e", 0.25, 0.2674, 0.25], ["Sn", "8e", 0.25, 0.4375, 0.25], ["Sn", "8f", 0, 0.1829, 0.019]], "relaxed_in": "r²SCAN", "starting_structure": "a calculated one from the Alexandria database"}, "ground_state": {"method": "r²SCAN", "program": "our DFT code", "energy_above_hull_meV_per_atom": 45, "magnetic_order": "none"}, "notes_on_the_results": {"notes": ["The gradient at Pd1 and Pd2 is what is left of large parts that cancel. In our repeats of gradients over 0.3 × 10²¹ V/m² that passed our other checks, our DFT code's and VASP's sizes differed by over a quarter at 3 of 36 sites of Pd and 12 of 55 of Pt.", "At Pd1, Pd2, Sn1 and Sn2, a coarser mesh of k-points may change the gradient by up to a quarter, or by 0.04 × 10²¹ V/m² where it is small.", "Where the asymmetry is near 1, Vzz's sign and axis say little."]}, "run_times": {"this_property": ["Our DFT code, r²SCAN single point with electric field gradients, 2 runs (18 atoms): 28 s (240 k-points) and 52 s (480 k-points) on 16 vCPUs (Intel Xeon)."]}}